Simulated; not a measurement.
{"formula": "Ca2MgWO6", "space_group": "I4/m", "property": "effective masses", "method": {"name": "r²SCAN without spin–orbit coupling or phonons, as the bare bands' conductivity masses, averaged over each edge's carriers at 300 K", "program": "The DFT code and BoltzTraP2 26.3.1", "known_error": "We have no test on bands as narrow as its holes', whose masses depend strongly on the functional, and whose real carriers often hop as small polarons, while in our tests the electrons' masses of 12 semiconductors were 8% off HSE06's."}, "notes": ["A carrier's mass is the harmonic mean over directions.", "The distance to the next band is the least at one k-point, among the states within 0.1 eV of the edge.", "Spin–orbit coupling on its heavy atoms can change the masses markedly.", "Coordinates of k are in the reciprocal axes of the conventional cell.", "The remaining notes are on the crystal's structure and ground state.", "In a wide-gap oxide of Ti, V, Nb, Ta, Mo or W, the gap in r²SCAN is typically 0 to 15% below the measured edge of absorption, by our tests."], "caution": "Some of these results are doubtful; see the notes after them.", "structure": {"cell": {"a": 5.43, "c": 7.849}, "sites": [["Ca", "4d", 0, 0.5, 0.25], ["Mg", "2a", 0, 0, 0], ["W", "2b", 0, 0, 0.5], ["O", "4e", 0, 0, 0.2565], ["O", "8h", 0.1948, 0.3238, 0]], "relaxed_in": "r²SCAN", "starting_structure": "a calculated one from the Open Quantum Materials Database"}, "values": {"electron_mass_mₑ": 1.6, "electron_masses_by_direction_mₑ": {"in the ab plane": 2.2, "along c": 1.0}, "electron_density_of_states_mass_mₑ": 4.3, "effective_density_of_conduction_states_at_300_K_per_cm3": 2.2e+20, "conduction_bottom_at": "zone-boundary point k = (0.5, 0.5, 0)", "distance_to_the_next_conduction_band_eV": 0.0, "hole_mass_mₑ": 3.2, "hole_masses_by_direction_mₑ": {"in the ab plane": 4.0, "along c": 2.2}, "hole_density_of_states_mass_mₑ": 10, "effective_density_of_valence_states_at_300_K_per_cm3": 8.3e+20, "valence_top_at": "near k = (0.31, 0.3, 0)", "distance_to_the_next_valence_band_eV": 0.0}, "ground_state": {"method": "r²SCAN", "program": "dft", "energy_above_hull_meV_per_atom": 33, "magnetic_order": "none"}, "notes_on_the_results": {"notes": ["The valence band comes within 0.02 eV of its top at the zone-boundary point k = (0.5, 0.5, 0) too.", "With spin–orbit coupling the conduction bottom is at Γ, so the electrons' masses may differ from these.", "The remaining notes are on the crystal's structure and ground state.", "The crystal lies 33 meV per atom above another structure of this formula, a measured one (COD 2013468) in space group P2_1/c."]}, "run_times": {"this_property": ["r²SCAN single point with band energies, 2 runs (10 atoms, 75 k-points): 6 s (bands at 1 k-point) and 12 s (bands at 67 k-points) on 4 vCPUs (Intel Xeon).", "r²SCAN single point with band energies, 4 runs (10 atoms, 75 k-points): from 8 s (bands at 261 k-points) to 15 s (bands at 281 k-points) on 16 vCPUs (Intel Xeon), summing to 45 s.", "BoltzTraP2, band interpolation and Boltzmann transport (10 atoms, 8 bands, 581 irreducible k-points): 11 s on 4 vCPUs (AMD EPYC).", "Together these used 14 vCPU-minutes."]}}